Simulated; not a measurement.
{"formula": "Cu7Ag", "space_group": "C2/m", "property": "orbital make-up of the electronic states", "method": {"name": "r²SCAN, with Löwdin's projections of the states", "program": "our DFT code", "known_error": "In our tests on 61 crystals, our DFT code and VASP agreed within 0.05 eV on a centre and 1 point on a share nine times in ten, but another choice of orbitals often changes a share by 10 to 60% of itself, and typically moves a centre by 0.1 eV, or by 0.3 for an early metal's d and 0.7 for a metal's p."}, "notes": ["Our DFT code projects the states on free atoms' orbitals, made orthogonal by Löwdin's method, and our own script averages over energy, so counts and shares are approximate.", "A shell's centre is the mean energy of the middle 80% of its filled states, over all its element's atoms, and its marks are the means around their 10% and 90% points. Its count includes its share of the bonds, so a formally empty shell has one too.", "Energies are from the Fermi level, and states are counted down to −12 eV. A shell may have gaps between its marks, so its centre is a mean and needn't be a level. Weight in a distant band can pull a mark far out, and the centre too.", "Densities of states are of both spins, and are converged to about 5%, except beside narrow peaks and in dips. Those at the Fermi level are averaged over about 0.1 eV, so beside a steep edge they take in its tail."], "caution": "Some of these results are doubtful; see the notes after them.", "structure": {"cell": {"a": 10.991, "b": 2.618, "c": 8.626, "beta": 128.06}, "sites": [["Cu", "2a", 0, 0, 0], ["Cu", "4i", 0.131, 0, 0.3676], ["Cu", "4i", 0.2587, 0, 0.7651], ["Cu", "4i", 0.3751, 0, 0.1208], ["Ag", "2d", 0, 0.5, 0.5]], "relaxed_in": "r²SCAN", "starting_structure": "a calculated one from the Open Quantum Materials Database"}, "values": {"filled_shells": {"Cu 3d": {"electrons_per_atom": 9.8, "centre_eV": -2.92, "lower_mark_eV": -4.5, "upper_mark_eV": -1.8}, "Ag 4d": {"electrons_per_atom": 9.8, "centre_eV": -5.42, "lower_mark_eV": -6.7, "upper_mark_eV": -3.1}}, "states_at_the_fermi_level_per_eV_per_atom": 0.28, "mean_states_per_eV_per_atom_in_ranges_from_the_fermi_level": {"−1.5 to 0 eV": 0.32, "−0.3 to 0 eV": 0.27, "0 to 0.3 eV": 0.29, "0 to 1.5 eV": 0.26}, "shares_at_the_fermi_level_percent": {"Cu 3d": 29, "Ag 4d": 2, "the rest": 69}, "states_at_the_fermi_level_per_eV_per_atom_of_its_element": {"Cu 3d": 0.095, "Ag 4d": 0.05}}, "ground_state": {"method": "r²SCAN", "program": "our DFT code", "energy_above_hull_meV_per_atom": 58, "magnetic_order": "none"}, "notes_on_the_results": {"notes": ["Within 1.5 eV of the Fermi level the density of states, per eV and atom and averaged over about 0.1 eV, is highest (0.51) at the lower end of that range. Within 1.5 eV of the Fermi level it is lowest (0.25) at the upper end of that range.", "The rest of the states lies in shells that aren't named, such as most elements' outer s, or in no orbital, as between the atoms. At the Fermi level it is so large that the named shells are a poor description. Most metals' empty p shells aren't projected on, so their neighbours' counts and shares take in part of that weight.", "The remaining notes are on the crystal's structure and ground state.", "Another structure of this formula, one from OQMD in space group Pmmm, lies 7 meV per atom below the crystal."]}, "run_times": {"this_property": ["Our DFT code, r²SCAN single point with density of states (8 atoms, 14×14×14 k-mesh, 26×26×26 k-mesh for the density of states): 5.3 min on 16 vCPUs (AMD EPYC)."]}}